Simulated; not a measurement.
{"formula": "TlSbH2F8", "space_group": "C2/m", "property": "effective masses", "method": {"name": "r²SCAN+rVV10 without spin–orbit coupling or phonons, as the bare bands' conductivity masses, averaged over each edge's carriers at 300 K", "program": "The DFT code and BoltzTraP2 26.3.1", "known_error": "We have no test on bands as narrow as its holes', whose masses depend strongly on the functional, and whose real carriers often hop as small polarons, while in our tests the electrons' masses of 12 semiconductors were 8% off HSE06's."}, "notes": ["A carrier's mass is the harmonic mean over directions.", "The distance to the next band is the least at one k-point, among the states within 0.1 eV of the edge.", "Spin–orbit coupling on its heavy atoms can change the masses markedly.", "Coordinates of k are in the reciprocal axes of the conventional cell.", "The remaining notes are on the crystal's structure and ground state.", "Without spin–orbit coupling, the gap in r²SCAN+rVV10 of a halide of Tl or Pb is typically about 10% too narrow."], "caution": "The crystal's structure or ground state is in some doubt; see the notes after the results.", "values": {"electron_mass_mₑ": 0.93, "electron_masses_by_direction_mₑ": {"at 9° from c": 0.8, "along b": 0.96, "at 9° from the normal to the bc plane": 1.1}, "electron_density_of_states_mass_mₑ": 0.9, "effective_density_of_conduction_states_at_300_K_per_cm3": 2.2e+19, "conduction_bottom_at": "zone-boundary point k = (0, 0, 0.5)", "distance_to_the_next_conduction_band_eV": 2.34, "hole_mass_mₑ": 3.5, "hole_masses_by_direction_mₑ": {"at 3° from c": 2.4, "along b": 2.7, "at 3° from the normal to the bc plane": 14}, "hole_density_of_states_mass_mₑ": 7.0, "effective_density_of_valence_states_at_300_K_per_cm3": 4.6e+20, "valence_top_at": "near k = (0.05, 0.62, −0.5)", "distance_to_the_next_valence_band_eV": 1.37}, "structure": {"cell": {"a": 8.322, "b": 5.456, "c": 7.797, "beta": 101.18}, "sites": [["Tl", "2a", 0, 0, 0], ["Sb", "2c", 0, 0, 0.5], ["H", "4i", 0.3268, 0, 0.7628], ["F", "4i", 0.2323, 0, 0.5392], ["F", "4i", 0.3272, 0, 0.8842], ["F", "8j", 0.0102, 0.2399, 0.6773]], "relaxed_in": "r²SCAN+rVV10", "starting_structure": "a calculated one from the Alexandria database"}, "ground_state": {"method": "r²SCAN+rVV10", "program": "dft", "energy_above_hull_meV_per_atom": 43, "magnetic_order": "none"}, "notes_on_the_results": {"notes": ["The remaining notes are on the crystal's structure and ground state.", "The crystal's relaxation began in space group P-1 with 12 atoms in the primitive cell, and ended within 0.03 Å of the higher symmetry of space group C2/m.", "The crystal's strongest bonds, judged by their lengths, formed layers before its relaxation, and now form a three-dimensional network."]}, "run_times": {"this_property": ["r²SCAN+rVV10 single point with band energies, 5 runs (12 atoms, 60 k-points): from 8 s (bands at 294 k-points) to 16 s (bands at 320 k-points) on 16 vCPUs, summing to 57 s.", "r²SCAN+rVV10 single point with band energies (12 atoms, 60 k-points, bands at 1 k-point): 11 s on 4 vCPUs (Intel Xeon).", "BoltzTraP2, band interpolation and Boltzmann transport (12 atoms, 2 bands, 612 irreducible k-points): 9 s on 4 vCPUs (Intel Xeon).", "Together these used 17 vCPU-minutes."]}}